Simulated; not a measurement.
{"formula": "HfFe4Ir", "space_group": "F-43m", "property": "Mössbauer parameters", "of": {"nucleus": "193Ir"}, "method": {"name": "r²SCAN", "program": "dft", "known_error": "In our tests its isomer shifts missed 7 measured ones by 0.12 mm/s on average, of a range of 2.5, but none was in an alloy."}, "notes": ["The parameters are for atoms at rest. They are calculated with harder PAW data than usual. Velocities are for the γ ray of 73 keV.", "The hyperfine field rests on the calculated magnetic order, leaves out its orbital and dipolar parts, which can be as large, and isn't given as a value. It has hardly been tested at this nucleus, and may be several times off.", "The isomer shift is against Ir metal, from the density at the nucleus by a straight line that is fitted to the measured shifts of 7 sites. So few sites make the known error itself unsure, and five of them are complex ions, which we calculated in salts of our own choice.", "The line was fitted to shifts from −2.26 to +0.26 mm/s, so one outside that range may be further off.", "The values leave out spin–orbit coupling.", "The remaining notes are on the crystal's structure and ground state.", "r²SCAN puts the magnetic metals Cr, Fe and Co too low in energy beside many of their compounds, so one that has been made can seem unstable, most of all where that element is among its competing phases.", "The magnetic orders were compared without spin–orbit coupling, which is strong on Ir, and can change which is lowest.", "r²SCAN can give a metal moments that are too large, or that the real one lacks, and can choose the wrong order."], "values": {"sites": {"Ir": {"isomer_shift_mm_per_s": 0.35, "quadrupole_splitting_mm_per_s": 0, "contact_hyperfine_field_T": null}}}, "structure": {"cell": {"a": 6.864}, "sites": [["Hf", "4a", 0, 0, 0], ["Fe", "16e", 0.6245, 0.6245, 0.6245], ["Ir", "4c", 0.25, 0.25, 0.25]], "relaxed_in": "r²SCAN", "starting_structure": "a calculated one from the Alexandria database"}, "ground_state": {"method": "r²SCAN", "program": "dft", "energy_above_hull_meV_per_atom": 95, "magnetic_order": "ferromagnetic"}, "notes_on_the_results": {"notes": ["At Ir the calculation gives a contact hyperfine field of −5.7 T, counted as positive along the crystal's net spin moment.", "By Löwdin's projections, Ir's d orbitals hold 8.03 electrons. These counts move charge from anions to cations, so they compare only between sites with like neighbours, and to about 0.03 electron."]}, "run_times": {"this_property": ["r²SCAN single point with electric field gradients (6 atoms, 17×17×17 k-mesh, spin-polarised, 800 eV cutoff): 54 s on 16 vCPUs (AMD EPYC).", "r²SCAN single point with electric field gradients (6 atoms, 13×13×13 k-mesh, spin-polarised, 800 eV cutoff): 69 s on 4 vCPUs (AMD EPYC).", "r²SCAN single point (6 atoms, 10×10×10 k-mesh, spin-polarised): 45 s on 4 vCPUs (Intel Xeon).", "Together these used 22 vCPU-minutes."]}}